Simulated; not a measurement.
{"material": "BaGe2", "space_group": "I4_1/amd (141)", "method": "Plane-wave PAW DFT in our DFT code, on a perfect, fully ordered crystal, which may really be disordered, or stable only at another pressure or temperature. The main method, r²SCAN, relaxed it at 0 K within its space group, and searched its primitive cell for a lower electronic or magnetic state. Its Fermi surface is in r²SCAN, PBEsol, LAK (the meta-GGA of Lebeda, Aschebrock and Kümmel), HSE06 and r²SCAN with spin–orbit coupling, all from that structure and any moments, with no further search. Spin–orbit coupling is left out unless it's named. The interpolated bands were cut into sheets at a row of energies, for a thermal mean at 295 K, and Chambers's formula was summed over the electrons' semiclassical orbits on them, without magnetic breakdown. Except in any section on phonons, the scattering isn't calculated. Every state is assumed to have either the same mean free path λ or the same relaxation time, whose size then cancels from the weak-field Hall coefficient.", "definitions": "The Hall tensor R is that of E = (R B) × J, and is negative for electrons. Its mean is a third of its trace. The Hall density is 1/|eR|, from that mean, and counts the carriers only for a single round pocket. ρλ is the resistivity times an equal path, and its mean is that of the mean conductivity. The Hall mobility is the size of the mean R over the mean resistivity, so in an anisotropic metal it mixes directions. It's left out where the anisotropy is extreme, or puts it above the mobility for every choice of axes. The ballistic conductance is per area of the named plane. x lies along a, y in the plane of a and b, and z at right angles to both.", "tests": "Our tests, as shares of a Hall tensor's largest component (or of 0.5e-10 m³/C, if that is more), for assumed scattering: in the main method, finer meshes and sheets moved about 4,000 metals' tensors at 0 K by a median 0.3%, about one in 100 by over 10%, and the worst by 56%. Our own sum over the triangles stands in for the orbits where the usual sheets failed, where ρλ differs over tenfold between directions, or where the tensors at 0 and 295 K lie very far apart. In PBEsol, VASP with BoltzTraP2 repeated 131 cells of up to 8 atoms within a median 2.5% for equal paths and 5% for equal times, though a tenth were over about 20% off, and the worst 73%. The finer settings moved the mean transverse magnetoresistance at 100 T nm by a median 0.3% of itself and up to 20%, where it's over 0.001%. HSE06's k-mesh is twice as coarse as the others', and neither it nor the phonons' meshes were tested.", "lab_check": "Our Hall coefficients missed their lab check, which was fixed beforehand for equal paths. In 15 nonmagnetic compounds at room temperature, two of them silicides and none an aluminide, the main method's differed from the measured ones by a median 59%, with one sign wrong, and 5 of 14 elements' signs were wrong too. For equal times the compounds' differed by 57%, with no sign wrong. With the phonons' own scattering they differed by 39%, with no sign wrong, in the 14 that gave a value. Most of the measurements are of films or were read off figures, and three doubtful ones were left out. Other studies of three of our worst misses, which we looked for only afterwards, differ from those used by up to tenfold and lie nearer to ours, so these figures may overstate our errors up to twofold.", "series": ["The Ba–Ge system: Hall coefficients"], "doubts": ["Some of these results are doubtful; see the notes after them."], "with_the_phonons'_scattering": "Its phonons weren't calculated, so its stability is unchecked too.", "Hall_coefficient_at_295_K_for_assumed_scattering_1e-10_m3_C": {"r²SCAN": {"equal_mean_free_paths": {"field along a": 1.15, "field along c": 6.76, "mean": 3.02}, "equal_relaxation_times": {"field along a": 7.34, "field along c": 4.39, "mean": 6.36}}, "PBEsol": {"equal_mean_free_paths": {"field along a": -2.18, "field along c": 5.29, "mean": 0.31}, "equal_relaxation_times": {"field along a": 3.5, "field along c": 1.88, "mean": 2.96}}, "LAK": {"equal_mean_free_paths": {"field along a": 2.55, "field along c": 6.23, "mean": 3.78}, "equal_relaxation_times": {"field along a": 8.57, "field along c": 4.77, "mean": 7.3}}, "HSE06": {"equal_mean_free_paths": {"field along a": 2.5, "field along c": 7.67, "mean": 4.22}, "equal_relaxation_times": {"field along a": 9.49, "field along c": 4.39, "mean": 7.79}}, "r²SCAN with spin–orbit coupling": {"equal_mean_free_paths": {"field along a": 0.638, "field along c": 6.7, "mean": 2.66}, "equal_relaxation_times": {"field along a": 6.42, "field along c": 4.38, "mean": 5.74}}}, "its_mean_for_equal_paths": {"sign": "All 5 methods with a value have it positive, though they share that assumption.", "range_across_methods_1e-10_m3_C": 3.91, "as_percent_of_their_mean_size": 140.0}, "from_that_mean": {"r²SCAN": {"sign": "as of holes", "Hall_density_1e22_per_cm3": 2.07, "Hall_density_per_atom": 0.583, "Hall_mobility_for_each_nm_of_path_cm2_V_s": 0.941}, "LAK": {"sign": "as of holes", "Hall_density_1e22_per_cm3": 1.65, "Hall_density_per_atom": 0.466, "Hall_mobility_for_each_nm_of_path_cm2_V_s": 1.2}, "HSE06": {"sign": "as of holes", "Hall_density_1e22_per_cm3": 1.48, "Hall_density_per_atom": 0.417, "Hall_mobility_for_each_nm_of_path_cm2_V_s": 1.27}, "r²SCAN with spin–orbit coupling": {"sign": "as of holes", "Hall_density_1e22_per_cm3": 2.35, "Hall_density_per_atom": 0.662, "Hall_mobility_for_each_nm_of_path_cm2_V_s": 0.82}}, "by_band_in_r²SCAN_for_equal_paths": {"about": "The bands near the Fermi level, upwards in energy, but for those with next to no part. Two that a screw axis sticks together on a face of the zone count as one.", "bands": [{"percent_of_the_conductivity": 51.4, "part_of_the_mean_Hall_coefficient_1e-10_m3_C": 15.7}, {"percent_of_the_conductivity": 48.6, "part_of_the_mean_Hall_coefficient_1e-10_m3_C": -12.6}]}, "magnetoresistance": {"about": "The rise of the resistivity in a field, in % and to no finer than 0.001, for equal paths. It depends only on the field times the path. A mean is over fields and currents along x, y and z. These values have no lab check.", "transverse_mean": {"r²SCAN": {"100 T nm": 3.4, "1000 T nm": 76.0}, "PBEsol": {"100 T nm": 3.7, "1000 T nm": 82.0}, "LAK": {"100 T nm": 3.3, "1000 T nm": 74.0}, "HSE06": {"100 T nm": 3.6, "1000 T nm": 81.0}, "r²SCAN with spin–orbit coupling": {"100 T nm": 3.2, "1000 T nm": 76.0}}, "longitudinal_mean": {"r²SCAN": {"100 T nm": 1.8, "1000 T nm": 27.0}, "PBEsol": {"100 T nm": 2.0, "1000 T nm": 32.0}, "LAK": {"100 T nm": 1.7, "1000 T nm": 27.0}, "HSE06": {"100 T nm": 1.8, "1000 T nm": 26.0}, "r²SCAN with spin–orbit coupling": {"100 T nm": 1.5, "1000 T nm": 26.0}}, "in_r²SCAN_at_100_T_nm": {"field along x": {"current along x": 1.6, "current along y": 2.2, "current along z": 5.2}, "field along y": {"current along x": 2.2, "current along y": 1.6, "current along z": 5.2}, "field along z": {"current along x": 3.0, "current along y": 3.0, "current along z": 2.1}}}, "Fermi_surface": {"r²SCAN": {"rho_lambda_1e-16_ohm_m2": {"along a": 28.2, "along c": 44.3, "mean": 32.1}, "mean_speed_1e5_m_s": 4.93, "ballistic_conductance_1e15_S_m2": {"(001)": 0.179, "(100)": 0.243, "(110)": 0.255, "(101)": 0.24, "(111)": 0.255}}, "PBEsol": {"rho_lambda_1e-16_ohm_m2": {"along a": 30.2, "along c": 42.9, "mean": 33.5}, "mean_speed_1e5_m_s": 4.76, "ballistic_conductance_1e15_S_m2": {"(001)": 0.182, "(100)": 0.23, "(110)": 0.241, "(101)": 0.228, "(111)": 0.24}}, "LAK": {"rho_lambda_1e-16_ohm_m2": {"along a": 27.7, "along c": 43.8, "mean": 31.6}, "mean_speed_1e5_m_s": 4.94, "ballistic_conductance_1e15_S_m2": {"(001)": 0.182, "(100)": 0.247, "(110)": 0.261, "(101)": 0.244, "(111)": 0.259}}, "HSE06": {"rho_lambda_1e-16_ohm_m2": {"along a": 29.0, "along c": 47.3, "mean": 33.3}, "mean_speed_1e5_m_s": 5.55, "ballistic_conductance_1e15_S_m2": {"(001)": 0.168, "(100)": 0.235, "(110)": 0.247, "(101)": 0.233, "(111)": 0.247}}, "r²SCAN with spin–orbit coupling": {"rho_lambda_1e-16_ohm_m2": {"along a": 28.5, "along c": 45.1, "mean": 32.4}, "mean_speed_1e5_m_s": 4.89, "ballistic_conductance_1e15_S_m2": {"(001)": 0.176, "(100)": 0.24, "(110)": 0.253, "(101)": 0.238, "(111)": 0.252}}}, "at_0_K": {"Hall_coefficient_1e-10_m3_C": {"r²SCAN": {"equal_mean_free_paths": {"field along a": -0.602, "field along c": 6.12, "mean": 1.64}, "equal_relaxation_times": {"field along a": 10.3, "field along c": 5.02, "mean": 8.52}}}, "largest_change_of_a_component_with_finer_meshes_and_sheets_in_r²SCAN": {"equal_mean_free_paths": {"1e-10_m3_C": 0.004, "percent_of_the_largest_component": 0.1}, "equal_relaxation_times": {"1e-10_m3_C": 0.012, "percent_of_the_largest_component": 0.1}}}, "copper_calculated_likewise": {"Hall_coefficient_at_295_K_1e-10_m3_C": {"with_the_phonons'_scattering": {"r²SCAN": -0.399, "PBEsol": -0.389, "RPBE": -0.477}, "equal_mean_free_paths": {"r²SCAN": -0.357, "PBEsol": -0.358, "LAK": -0.35, "HSE06": -0.375}, "equal_relaxation_times": {"r²SCAN": -0.452, "PBEsol": -0.453, "LAK": -0.444, "HSE06": -0.472}}, "transverse_magnetoresistance_at_100_T_nm_percent": {"r²SCAN": 0.027, "PBEsol": 0.027, "LAK": 0.027, "HSE06": 0.028}}, "structure_in_r²SCAN": {"conventional_cell": {"lengths_A": [4.796, 4.796, 14.7156], "angles_deg": [90.0, 90.0, 90.0]}, "primitive_vectors_A": [[-2.398, 2.398, 7.3578], [2.398, -2.398, 7.3578], [2.398, 2.398, -7.3578]], "fractional_sites": [["Ba", 0.75, 0.25, 0.5], ["Ba", 0.0, 0.0, 0.0], ["Ge", 0.4169, 0.4169, 0.0], ["Ge", 0.1669, 0.6669, 0.5], ["Ge", 0.3331, 0.8331, 0.5], ["Ge", 0.5831, 0.5831, 0.0]]}, "notes_on_the_results": {"doubts": ["In r²SCAN its bands' parts of the mean Hall coefficient for equal paths nearly cancel, so unequal scattering could change even its sign."]}, "run_times": ["r²SCAN relaxation of the crystal, with a search for lower electronic states, in our DFT code (6 atoms): 680 s on 32 vCPUs (Intel Xeon).", "r²SCAN Fermi sheets at 295 K, with their orbits in a magnetic field, in our DFT code (6 atoms): 165 s on 16 vCPUs (AMD EPYC).", "r²SCAN Fermi sheets at 0 K, with their orbits in a magnetic field, in our DFT code, 2 runs (6 atoms): 50 to 128 s each on 16 vCPUs (Intel Xeon).", "PBEsol Fermi sheets at 295 K, with their orbits in a magnetic field, in our DFT code (6 atoms): 123 s on 16 vCPUs (Intel Xeon).", "LAK Fermi sheets at 295 K, with their orbits in a magnetic field, in our DFT code (6 atoms): 151 s on 16 vCPUs (Intel Xeon).", "HSE06 Fermi sheets at 295 K, with their orbits in a magnetic field, in our DFT code (6 atoms): 164 s on 16 vCPUs (AMD EPYC).", "r²SCAN with spin–orbit coupling Fermi sheets at 295 K, with their orbits in a magnetic field, in our DFT code (6 atoms): 310 s on 16 vCPUs (Intel Xeon)."]}